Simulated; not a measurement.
{"formula": "Cs3Bi2Br9", "space_group": "P-3m1", "property": "point defect", "of": {"defect": "Se on Br's site", "site": ["Br", "3e", 0.5, 0, 0]}, "method": {"name": "r²SCAN+rVV10 supercell at one k-point, searched from several starting structures in PBEsol, corrected for its size, and set against HSE06's band edges", "program": "VASP 6.6.1, with our DFT code for the band edges and the permittivity, and pydefect 0.10.1 for the correction", "known_error": "Twenty-four acceptors' levels were 0.26 eV from measured ones on average, and mostly too deep; formation energies were 0.5 eV off for Schottky and Frenkel pairs, nearly all in halides, and a like calculation of neutral oxygen vacancies was 0.8 eV off."}, "notes": ["The remaining notes are on the crystal's structure and ground state.", "Without spin–orbit coupling, the gap in r²SCAN+rVV10 of a compound of Pb, Bi or Po can be far wider than the real one, as it is in PbTe and Bi₂Te₃.", "With spin–orbit coupling a gap in r²SCAN+rVV10 is usually too narrow, so it needn't be nearer the real one than the gap without."], "caution": "Some of these results are doubtful; see the notes after them.", "structure": {"cell": {"a": 7.896, "c": 9.798}, "sites": [["Cs", "1a", 0, 0, 0], ["Cs", "2d", "1/3", "2/3", 0.336], ["Bi", "2d", "1/3", "2/3", 0.8068], ["Br", "3e", 0.5, 0, 0], ["Br", "6i", 0.1638, 0.8362, 0.6593]], "relaxed_in": "r²SCAN+rVV10", "starting_structure": "a measured one from the Crystallography Open Database"}, "values": {"host_band_gap_eV": 3.13, "stable_charges": [1, 0, -1], "transition_levels": [{"charges": "+1/0", "above_valence_band_eV": 0.75, "below_conduction_band_eV": 2.39}, {"charges": "0/-1", "above_valence_band_eV": 0.95, "below_conduction_band_eV": 2.18}], "formation_energy_with_fermi_level_at_valence_band_top_eV": {"+3": 1.27, "+2": 1.11, "+1": 0.91, "0": 1.66, "-1": 2.6}, "formation_energy_with_fermi_level_in_mid_gap_eV": 1.04, "growth_for_these_energies": {"favours_the_defect": "most", "chemical_potentials_from_elements_at_0_K_eV": {"Se": -0.49, "Br": -1.08}, "in_equilibrium_with": ["Br₂ gas at 1000 K and 1 bar", "solid Cs₃BiBr₆ from OQMD", "solid Bi₂Se₃ from the Materials Project"]}, "unpaired_electrons": {"+1": 0, "0": 1, "-1": 0}, "capture_of_a_carrier": {"charge_before": 0, "captures": "electron", "zero_phonon_line_eV": 2.18, "relaxation_energy_eV": 0.82, "mean_phonon_energy_meV": 14, "huang_rhys_factor": 57.5, "classical_barrier_to_nonradiative_capture_eV": 0.57, "emission_peak_if_radiative_eV": 1.36, "emission_width_at_300_K_eV": 0.49}}, "ground_state": {"method": "r²SCAN+rVV10", "program": "our DFT code", "energy_above_hull_meV_per_atom": 0, "magnetic_order": "none"}, "notes_on_the_results": {"notes": ["Charges from +3 to −1 were calculated, in a supercell of 56 atoms whose images lie 9.8 Å apart. There, at one mean-value k-point, away from Γ, VASP relaxed 20 defect structures with PBEsol, and then, with r²SCAN+rVV10, the best at each charge that the defect held. A relaxation stops, often at its first step in the second functional, once it is predicted to gain under 4 meV more in the first or 8 meV in the second, and that gain is counted. One that runs out of steps may have up to 50 meV left. The size correction (after Kumagai and Oba) uses a static permittivity taken as 9.5 to 9.7 by axis. In our DFT code's perturbation theory with r²SCAN a polar vibration is too near zero in frequency to fix the permittivity, and that vibration is taken as real and very soft. Of two sites it is on the one that is lowest at a charge of −1, by 0.11 eV in PBEsol. Its other charges were started only there, and on another site its levels may differ.", "Aligned by the mean electrostatic potential, HSE06's valence-band top lies 0.24 eV below r²SCAN+rVV10's, and its conduction-band bottom 0.14 eV above r²SCAN+rVV10's, whose gap is 2.75 eV with the supercell's settings. These values leave out spin–orbit coupling, which narrows the ground state's gap by 0.85 eV. Unless it is said below, a deep level stays put while those edges move, so its depth changes by that edge's shift.", "At a charge of −1, it has 2 Bi at 2.72 Å and 3 Cs at 3.74 to 3.91 Å, where Br had 2 Bi at 2.96 Å and 4 Cs at 3.95 to 4.00 Å (of which 1 Cs is now 4.59 Å away), and lies 0.4 Å off the site. At a charge of 0, with one unpaired electron and 72% of the atoms' spin on one Se, it has 2 Bi at 2.87 to 2.89 Å, 1 Br at 3.34 Å and 3 Cs at 3.90 to 4.09 Å, where Br had 2 Bi at 2.96 Å and 4 Cs at 3.95 to 4.00 Å (of which 1 Cs is now 4.56 Å away), and lies 0.4 Å off the site. At a charge of +1, it has 2 Br at 2.51 to 2.84 Å, 2 Bi at 2.91 to 2.95 Å and 2 Cs at 4.11 Å, where Br had 2 Bi at 2.96 Å and 4 Cs at 3.95 to 4.00 Å (of which 2 Cs are now 4.30 to 4.55 Å away), and one Br atom has moved 2.1 Å towards the defect's site.", "At a charge of +3 it or the atoms near it can rearrange, but the best such structure that was found misses being stable by 0.36 eV where it comes nearest: it has 2 Br at 2.38 Å and 1 Bi at 3.05 Å, where Br had 2 Bi at 2.96 Å and 4 Cs at 3.95 to 4.00 Å (of which 4 Cs are now 4.19 to 4.77 Å away and 1 Bi is now 3.18 Å away), and lies 0.3 Å off the site, and 2 Br atoms have moved 2.4 to 2.5 Å off their sites.", "At a charge of 0 the defect can capture an electron from the conduction-band bottom, which frees 2.18 eV. The atoms then move, by 10.3 amu^½ Å in mass-weighted distance, and give 0.82 eV to phonons, so the emission peaks at 1.36 eV. Of that relaxation, 0.23 eV is the correction for the cell's size, mostly for the ions' polarisation beyond it. The motion and its forces are only those within the cell. By the forces that set off that motion, the phonons' mean energy is 14 meV, and so the Huang–Rhys factor is 57. That makes the band 0.25 eV wide at half its height in the cold, and 0.49 eV at 300 K. The two states' parabolas cross 0.57 eV up, which is the classical barrier to capture without light. Any error in HSE06's gap passes into these energies. Stiff modes rule the phonons' mean energy, so the Huang–Rhys factor is a lower bound. In our tests in GaN, this method's emission peaks were 0.15 to 0.9 eV too low.", "At a charge of +3 at least one starting structure didn't settle, or rearranged the whole cell, and is left out.", "Br₂ is taken as no richer than at 1000 K and 1 bar, and all else is at 0 K. With the Fermi level less than 0.53 eV below the conduction-band bottom its energy is below zero, so it would form until it had pushed the Fermi level back.", "The charge 0 is stable by only 0.10 eV, which is within this method's error, so it may not be stable at all. Only the nearest neighbours are listed, so longer bonds may be left out. In such a compound of Bi, HSE06's gap may be too wide as well as too narrow, and the levels' depths err with it. The edges' error also passes into the formation energies of charged states, and of those with a shallow or localised carrier.", "Another form of this crystal is 4 meV per atom lower, so this one may be unstable to a distortion that this supercell can't hold."]}, "run_times": {"this_property": ["Our DFT code, r²SCAN single point, 2 runs (14 atoms): 8 s (18 k-points) and 23 s (100 k-points) on 4 vCPUs (AMD EPYC).", "Our DFT code, r²SCAN single point with band energies (14 atoms, 18 k-points, bands at 45 k-points): 11 s on 16 vCPUs (AMD EPYC).", "Our DFT code, r²SCAN single point with band energies (14 atoms, 18 k-points, bands at 15 k-points): 18 s on 4 vCPUs (AMD EPYC).", "Our DFT code, HSE06 single point with band energies (14 atoms, 18 k-points, bands at 2 k-points): 85 s on 16 vCPUs (Intel Xeon).", "Our DFT code, r²SCAN single point with band energies (14 atoms, 36 k-points, bands at 4 k-points): 14 s on 4 vCPUs (Intel Xeon).", "Our DFT code, r²SCAN DFPT Γ-point phonons, permittivity and Born charges with their ground state (14 atoms, 36 k-points, further k-points of its own for the field's response): 56 s on 16 vCPUs (Intel Xeon).", "pydefect, finite-size charge corrections, 23 runs: 2 to 3 s each on 4 vCPUs, summing to 48 s.", "Its runs, timed or not, include those on the perfect crystal, and any on an element, but not those behind its hull of competing phases."]}}